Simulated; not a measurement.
{"formula": "BaAuSe3", "space_group": "P2_1/m", "property": "Seebeck coefficient against doping and temperature", "of": {"carriers": "holes"}, "method": {"name": "Boltzmann equation at a constant relaxation time, on HSE06's bands with spin–orbit coupling, as our own script fitted them to its levels and r²SCAN's", "program": "The DFT code and BoltzTraP2 26.3.1", "known_error": "In our tests on five undoped semimetals at 300 K, it had the wrong sign in two, and missed the measured coefficients by 8 to 79 μV/K, while it gave another, Fe₂VAl, a false gap of about 1 eV. In later tests with the DFT code on ScAs and WSi₂, whose bands overlap by over 1 eV, it had the right signs, and missed their small coefficients by up to 7 μV/K. Our only test on a doped crystal whose bands overlap by over 0.1 eV in r²SCAN was Cu₃SbSe₄, which is really a semiconductor, and there it missed measured coefficients by up to 370 μV/K. Our checks add no k-points between the lines that a note describes, so a value can occasionally be off by several times what they show, above all where many bands cross near an edge, as in a supercell."}, "notes": ["Each mass is that of one parabolic band with as many holes and the same conductivity or Seebeck coefficient. Those are of the holes alone, and count the undoped crystal's own among them. The Seebeck mass is null where no such band was found.", "While one sign of carrier conducts, the coefficient depends on how the relaxation time changes with energy, and not on its length. The second set of values has scattering in proportion to the density of states, which in doped crystals missed measurements by more, nearly always falling short, and sometimes had the wrong sign. Among undoped semimetals it had the measured sign in CoSi, NbP, NbAs, TaAs and ScAs, but on r²SCAN's bands not in Fe₂VAl.", "Doping only moves the Fermi level in the static crystal's bands, which is crude at 10²¹ per cm³. Phonon drag and polarons are left out, and whether the crystal can be so doped or so heated isn't calculated."], "caution": "Some of these results are doubtful; see the notes after them.", "values": {"net_doping_per_cm3": [1e+18, 1e+19, 1e+20, 1e+21], "seebeck_coefficient_microvolt_per_K": {"300 K": [0, 0, 0, -4], "600 K": [0, -1, -1, -7], "900 K": [-1, -1, -2, -9]}, "seebeck_coefficient_with_scattering_by_density_of_states_microvolt_per_K": {"300 K": [0, -1, -1, -10], "600 K": [-1, -1, -3, -25], "900 K": [-2, -2, -4, -36]}, "seebeck_coefficient_by_axis_microvolt_per_K": {"best conducting": {"300 K": [0, 0, -1, -4], "600 K": [-1, -1, -1, -8], "900 K": [-1, -1, -2, -10]}, "second": {"300 K": [null, null, null, null], "600 K": [null, null, null, null], "900 K": [null, null, null, null]}, "third": {"300 K": [null, null, null, null], "600 K": [null, null, null, null], "900 K": [null, null, null, null]}}, "conductivity_over_relaxation_time_1e18_per_ohm_m_s": {"300 K": [230, 230, 230, 210], "600 K": [230, 230, 230, 210], "900 K": [230, 230, 230, 210]}, "conductivity_over_relaxation_time_by_axis_1e18_per_ohm_m_s": {"best conducting": {"300 K": [690, 690, 690, 620], "600 K": [680, 680, 680, 620], "900 K": [680, 680, 680, 620]}, "second": {"300 K": [null, null, null, null], "600 K": [null, null, null, null], "900 K": [null, null, null, null]}, "third": {"300 K": [null, null, null, null], "600 K": [null, null, null, null], "900 K": [null, null, null, null]}}, "undoped_seebeck_coefficient_microvolt_per_K": {"300 K": 0, "600 K": 0, "900 K": -1}, "undoped_seebeck_coefficient_with_scattering_by_density_of_states_microvolt_per_K": {"300 K": 0, "600 K": -1, "900 K": -2}, "undoped_seebeck_coefficient_by_axis_microvolt_per_K": {"best conducting": {"300 K": 0, "600 K": -1, "900 K": -1}, "second": {"300 K": null, "600 K": null, "900 K": null}, "third": {"300 K": null, "600 K": null, "900 K": null}}, "undoped_conductivity_over_relaxation_time_1e18_per_ohm_m_s": {"300 K": 230, "600 K": 230, "900 K": 230}, "undoped_conductivity_over_relaxation_time_by_axis_1e18_per_ohm_m_s": {"best conducting": {"300 K": 690, "600 K": 680, "900 K": 680}, "second": {"300 K": null, "600 K": null, "900 K": null}, "third": {"300 K": null, "600 K": null, "900 K": null}}, "undoped_carriers_of_each_sign_per_cm3": {"300 K": 2.7e+21, "600 K": 2.7e+21, "900 K": 2.7e+21}, "fermi_level_below_the_valence_band_top_eV": {"300 K": [1.3, 1.3, 1.33, 1.64], "600 K": [1.3, 1.3, 1.33, 1.64], "900 K": [1.3, 1.3, 1.33, 1.62]}, "conductivity_mass_in_electron_masses": {"300 K": [0.74, 0.74, 0.76, 0.97], "600 K": [0.74, 0.74, 0.76, 0.96], "900 K": [0.75, 0.75, 0.76, 0.96]}, "seebeck_mass_in_electron_masses": {"300 K": [null, null, null, null], "600 K": [null, null, null, null], "900 K": [null, null, null, null]}, "overlap_of_these_bands_eV": 2.57}, "structure": {"cell": {"a": 5.416, "b": 5.429, "c": 10.54, "beta": 100.2}, "sites": [["Ba", "2e", -0.0036, 0.25, 0.2763], ["Au", "2e", 0.5805, 0.25, 0.887], ["Se", "2e", 0.1975, 0.25, 0.5974], ["Se", "2e", 0.4289, 0.25, 0.0935], ["Se", "2e", 0.644, 0.25, 0.6604]], "relaxed_in": "r²SCAN+rVV10", "starting_structure": "a calculated one from the Alexandria database"}, "ground_state": {"method": "r²SCAN+rVV10", "program": "dft", "energy_above_hull_meV_per_atom": 112, "magnetic_order": "none"}, "notes_on_the_results": {"notes": ["The bands are r²SCAN's, corrected by a fit to HSE06's own levels at 48 k-points. Near the edges the fit misses a point that is left out of it by about 10 meV, on average.", "The bands have an overlap of 2.57 eV, against an overlap of 2.12 eV in r²SCAN with spin–orbit coupling. A narrow gap or an overlap can change much with the method, and these results with it. HSE06 was made self-consistent on a thin k-mesh, which can widen a narrow gap by about 0.05 eV.", "Within 0.3 eV of their top, the valence bands have maxima at the zone-boundary point k = (0, 0.5, 0.5) (one valley). Here k is in the reciprocal axes of the conventional cell. Valleys with a barrier of under 15 meV between them count as one. Where two bands cross, the interpolation can make the crossing look like a valley.", "The sums count the calculated bands' states within 1.2 eV of the band edges, with BoltzTraP2's limit on the Fermi function's argument (fd._FD_XMAX) set to 60. For the second set, our script finds the mean squared velocity at each energy in bins of 0.005 meV, on up to eight randomly shifted k-meshes.", "BoltzTraP2 interpolated the bands from 2,912 k-points that symmetry leaves distinct, and misses further points in and around the overlap by about 6 meV. The crystal's lattice planes lie up to 10.4 Å apart, so each k-point near a band edge was put on a line of 16 across the zone, at right angles to those planes. As a check, the sums were repeated with lines of half as many, and with a Fourier series that is smoother from one line to the next, and on a coarser mesh of the interpolated bands, each time with other random shifts. That changes the given tables of Seebeck coefficients and conductivities by 5% or less, with a coefficient's size taken as at least 86 μV/K and at most 500. Any that it changes by over 5%, or doesn't give, is null, as is an axis's coefficient wherever its conductivity is. So is any mass or power factor that rests on one, or itself changes by over 10%, or whose best doping isn't settled. The values along an axis are null wherever it conducts under 2% as well as the best, since the fit's errors of a few meV can exceed the bands' own dispersion along it.", "If the real crystal has a gap, even HSE06 may leave it too narrow or closed, since the structure was relaxed without one, which can move the bonds that set it.", "The undoped crystal's own electrons and holes change the coefficient by 10 μV/K or more up to 10²¹ per cm³ at 300 K, up to 10²¹ at 600 K and up to 10²¹ at 900 K, and the second set's often at heavier doping and lower temperature too. Those values, of which some even have their sign reversed, hang on the overlap, and on giving electrons and holes the same relaxation time.", "The undoped values hang on the overlap, and the coefficient above all on the assumption that electrons and holes have the same relaxation time.", "The values without an axis are for grains of all orientations side by side. In so low a symmetry the axes are the conductivity's principal ones, which are found anew at each doping and temperature. It can conduct under 5% as well along the second and along the third as it does at best, so the coefficient there is of little use, and a few carriers of the other sign can set it.", "No doping that was calculated gives the coefficient the carriers' own sign, so they have no power factor."]}, "run_times": {"this_property": ["r²SCAN single point (10 atoms, 36 k-points): 12 s on 4 vCPUs (AMD EPYC).", "r²SCAN single point (10 atoms, 320 k-points): 13 s on 16 vCPUs (AMD EPYC).", "r²SCAN single point with band energies (10 atoms, 144 k-points, bands at 240 k-points): 17 s on 16 vCPUs (AMD EPYC).", "r²SCAN+SOC single point with band energies, 14 runs (10 atoms, 180 k-points): from 18 s (bands at 12 k-points) to 2.4 min (bands at 86 k-points) on 16 vCPUs, summing to 17 min.", "Gaussian-process model of a hybrid's correction to the bands, 4 runs: 1 s each on 4 vCPUs (AMD EPYC), summing to 4 s.", "HSE06+SOC single point with band energies, 3 runs (10 atoms, 12 k-points, light settings): from 79 s (bands at 18 k-points) to 3.4 min (bands at 12 k-points) on 16 vCPUs, summing to 8.0 min.", "r²SCAN+SOC single point with band energies, 21 runs (10 atoms, 180 k-points): from 64 s (bands at 100 k-points) to 5.7 min (bands at 99 k-points) on 16 vCPUs (Intel Xeon), summing to 50 min.", "BoltzTraP2, band interpolation and Boltzmann transport, 2 runs (10 atoms, 14 bands, 2,912 irreducible k-points): 2.9 to 3.0 min each on 16 vCPUs (Intel Xeon).", "BoltzTraP2, band interpolation and Boltzmann transport, 2 runs (10 atoms, 14 bands): 83 s (1,868 irreducible k-points) and 1.8 min (2,912 irreducible k-points) on 4 vCPUs.", "BoltzTraP2, band interpolation and search for valleys (10 atoms, 14 bands, 822 irreducible k-points): 30 s on 4 vCPUs (AMD EPYC).", "Together these used 22 vCPU-hours."]}}